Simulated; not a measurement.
{"material": "Cr on F-terminated diamond(001)", "family": "contacts to diamond", "design": {"semiconductor": "diamond", "face": "(001)", "contact": "Cr", "termination": "F"}, "name": "Cr on F-terminated diamond(001)", "semiconductor": "diamond", "semiconductor_face": "(001)", "contact": "Cr", "contact_structure": "bcc", "contact_space_group": "Im-3m", "spin": "none, so any magnetic order is left out", "terminating_element": "F", "segregated_element": null, "method": "Periodic cells of alternating semiconductor and contact, each with two interfaces and its own orientation of the contact, which takes the strain. The learned potential PET-MAD chose each cell's endings and arrangement. Our DFT code then relaxed all but the semiconductor's middle in r²SCAN (PAW, 480 eV). A barrier joins r²SCAN's Fermi level to the bulk's HSE06 band edges through the electrostatic potential in that middle, with spin–orbit coupling in the valence edge. It and the interface energy are means of the cell's two interfaces. The interface energy is against the bulk semiconductor and the strained contact, whose strain energy is the learned potential's, at the chemical potentials given, which are in the middle of any range that is left free, and against the pure element for any added atoms. That with no reservoir has each cell at the potentials that favour it least, of those that the two crystals allow. A relaxation has settled once its forces are under 0.12 eV/Å and the next step promises under 0.03 eV, or once they are under 0.35 eV/Å and two steps have gained under 0.03 eV.", "check_against_measurements": {"summary": "This method failed its comparison with measurements on such contacts. Against published hole barriers of 38 contacts on bare or terminated diamond, it was 0.62 eV off (root mean square), and 0.31 eV too high on average. The difference between two contacts or terminations was 0.66 eV off, which ties with the 0.67 eV of predicting none. Compounds and interface energies are unchecked. That comparison came before terminated faces were made to keep their order, and a rerun of most of those cases was no better. The calculated gap is 5.30 eV, against a measured 5.47 (as quoted by Baumann and Nemanich, Journal of Applied Physics 83, 2072, 1998). So these values are this method's, and aren't known to be a real contact's.", "properties": {}}, "notes": ["the interface energy includes the added atoms' binding, against their own gas or crystal, so it can be negative", "every interface is clean and at 0 K; the search lets the outer 3 to 4 Å of each crystal mix, which for a reactive metal can take up most or all of the contact, as that may be only 11 Å thick", "the search is short and can miss the lowest arrangement, and the barriers have no image lowering or band bending", "the k-mesh is shifted to leave out the zone's centre, so states at a band's very edge aren't sampled; a negative barrier means that the Fermi level lies in the band, and its size is rough", "VASP supplied the band edges' small steps from the k-mesh to the true extrema, and the spin–orbit shift", "each face has one terminating atom for each of its outer atoms, and the search favoured arrangements that keep that layer on it under the contact"], "caution": "Some of these results are doubtful; see the notes after them.", "electron_barrier_eV": 1.44, "hole_barrier_eV": 3.86, "hse06_band_gap_eV": 5.3, "interface_energy_J_per_m2": -0.57, "interface_energy_with_no_reservoir_J_per_m2": -0.57, "values_are": "means over the cells", "cells_without_a_result": 0, "barrier_standard_error_eV": 0.41, "barrier_standard_error_is": "from these cells' scatter", "chemical_potentials_against_the_elements_eV": {"C": 0.0, "Cr": 0.0}, "cells": [{"contact_face": "(110)", "contact_strains_percent": [2.8, -3.1], "area_angstrom2": 50.7, "formula": "C168Cr63F16", "electron_barrier_eV": 1.84, "hole_barrier_eV": 3.45, "interface_energy_J_per_m2": -0.66, "k_mesh": [4, 4, 1], "largest_force_eV_per_angstrom": 0.236, "relaxation_settled": true, "thickest_mixed_layer_angstrom": 0.0, "contact_atoms": 63, "contact_atoms_over_3.6_angstrom_from_the_semiconductors": 63, "structure_from_the_learned_potential": {"lattice_angstrom": [[5.035, 5.035, 0.0], [-5.035, 5.035, 0.0], [0.725, -2.247, 37.306]], "species": ["Cr", "Cr", "Cr", "Cr", "Cr", "Cr", "Cr", "Cr", "Cr", "Cr", "Cr", "Cr", "Cr", "Cr", "Cr", "Cr", "Cr", "Cr", "F", "F", "F", "F", "F", "F", "F", "F", "C", "C", "C", "C", "C", "C", "C", "C", "C", "C", "C", "C", "C", "C", "C", "C", "C", "C", "C", "C", "C", "C", "C", "C", "C", "C", "C", "C", "C", "C", "C", "C", "C", "C", "C", "C", "C", "C", "C", "C", "C", "C", "C", "C", "C", "C", "C", "C", "C", "C", "C", "C", "C", "C", "C", "C", "C", "C", "C", "C", "C", "C", "C", "C", "C", "C", "C", "C", "C", "C", "C", "C", "C", "C", "C", "C", "C", "C", "C", "C", "C", "C", "C", "C", "C", "C", "C", "C", "C", "C", "C", "C", "C", "C", "C", "C", "C", "C", "C", "C", "C", "C", "C", "C", "C", "C", "C", "C", "C", "C", "C", "C", "C", "C", "C", "C", "C", "C", "C", "C", "C", "C", "C", "C", "C", "C", "C", "C", "C", "C", "C", "C", "C", "C", "C", "C", "C", "C", "C", "C", "C", "C", "C", "C", "C", "C", "C", "C", "C", "C", "C", "C", "C", "C", "C", "C", "C", "C", "C", "C", "C", "C", "C", "C", "C", "C", "C", "C", "F", "F", "F", "F", "F", "F", "F", "F", "Cr", "Cr", "Cr", "Cr", "Cr", "Cr", "Cr", "Cr", "Cr", "Cr", "Cr", "Cr", "Cr", "Cr", "Cr", "Cr", "Cr", "Cr", "Cr", "Cr", "Cr", "Cr", "Cr", "Cr", "Cr", "Cr", "Cr", "Cr", "Cr", "Cr", "Cr", "Cr", "Cr", "Cr", "Cr", "Cr", "Cr", "Cr", "Cr", "Cr", "Cr", "Cr", "Cr", "Cr", "Cr"], "cartesian_positions_angstrom": [[1.265, 6.295, -13.696], [-2.647, 3.503, -13.71], [0.144, 4.051, -13.709], [-0.411, 7.992, -13.703], [-0.971, 1.813, -13.692], [-1.534, 5.742, -13.692], [2.943, 4.598, -13.701], [1.824, 2.392, -13.697], [-4.328, 5.162, -13.695], [2.672, 6.579, -11.832], [-0.15, 6.012, -11.831], [0.45, 2.113, -11.784], [-2.965, 5.439, -11.785], [-1.257, 3.778, -11.734], [1.54, 4.338, -11.725], [4.32, 4.864, -11.72], [-1.797, 7.722, -11.718], [0.982, 8.249, -11.723], [1.247, 7.556, -9.23], [-1.268, 7.53, -9.221], [3.792, 5.062, -9.216], [1.281, 5.03, -9.229], [-1.268, 2.51, -9.199], [-1.251, 5.035, -9.201], [-3.756, 5.071, -9.197], [1.26, 2.476, -9.197], [1.254, 8.018, -7.926], [-1.259, 8.007, -7.927], [3.781, 4.582, -7.923], [1.265, 4.572, -7.927], [-1.259, 2.969, -7.907], [1.26, 2.961, -7.913], [-1.254, 4.575, -7.908], [-3.773, 4.591, -7.913], [-0.0, 7.631, -7.136], [2.518, 4.962, -7.139], [-2.524, 2.598, -7.136], [2.522, 2.593, -7.132], [-0.0, 9.993, -7.131], [0.009, 4.956, -7.134], [-2.516, 4.958, -7.13], [0.003, 2.596, -7.124], [0.004, 6.292, -6.315], [2.517, 6.298, -6.316], [0.002, 1.257, -6.314], [-2.518, 6.292, -6.314], [0.002, 8.812, -6.145], [2.519, 3.779, -6.15], [-2.518, 3.778, -6.146], [0.003, 3.778, -6.144], [-1.256, 1.259, -5.387], [1.262, 6.297, -5.384], [-1.261, 6.299, -5.387], [1.262, 1.263, -5.384], [3.778, 3.777, -5.296], [1.261, 3.779, -5.292], [-1.258, 3.78, -5.294], [1.261, 8.813, -5.289], [1.259, 5.047, -4.448], [1.262, 7.547, -4.447], [-1.258, 7.548, -4.448], [-1.258, 5.048, -4.45], [1.26, 2.512, -4.447], [3.775, 5.044, -4.45], [-3.778, 5.046, -4.449], [-1.261, 2.511, -4.449], [0.0, 0.0, -3.561], [0.0, 2.518, -3.561], [-2.518, 2.518, -3.561], [-2.518, 5.036, -3.561], [2.518, 2.518, -3.561], [2.518, 5.036, -3.561], [0.0, 5.036, -3.561], [0.0, 7.553, -3.561], [0.0, 1.259, -2.67], [0.0, 3.777, -2.67], [-2.518, 3.777, -2.67], [-2.518, 6.294, -2.67], [2.518, 3.777, -2.67], [2.518, 6.294, -2.67], [0.0, 6.294, -2.67], [0.0, 8.812, -2.67], [-3.777, 3.777, -1.78], [1.259, 1.259, -1.78], [-1.259, 1.259, -1.78], [-1.259, 3.777, -1.78], [-1.259, 6.294, -1.78], [3.777, 3.777, -1.78], [1.259, 3.777, -1.78], [1.259, 6.294, -1.78], [-3.777, 5.036, -0.89], [1.259, 2.518, -0.89], [-1.259, 2.518, -0.89], [-1.259, 5.036, -0.89], [-1.259, 7.553, -0.89], [3.777, 5.036, -0.89], [1.259, 5.036, -0.89], [1.259, 7.553, -0.89], [-2.518, 2.518, 0.0], [-2.518, 5.036, 0.0], [0.0, 0.0, 0.0], [0.0, 2.518, 0.0], [0.0, 5.036, 0.0], [0.0, 7.553, 0.0], [2.518, 2.518, 0.0], [2.518, 5.036, 0.0], [-2.518, 3.777, 0.89], [-2.518, 6.294, 0.89], [0.0, 1.259, 0.89], [0.0, 3.777, 0.89], [0.0, 6.294, 0.89], [0.0, 8.812, 0.89], [2.518, 3.777, 0.89], [2.518, 6.294, 0.89], [-1.259, 1.259, 1.78], [-1.259, 3.777, 1.78], [-3.777, 3.777, 1.78], [1.259, 1.259, 1.78], [1.259, 3.777, 1.78], [1.259, 6.294, 1.78], [-1.259, 6.294, 1.78], [3.777, 3.777, 1.78], [-1.259, 2.518, 2.67], [-1.259, 5.036, 2.67], [-3.777, 5.036, 2.67], [1.259, 2.518, 2.67], [1.259, 5.036, 2.67], [1.259, 7.553, 2.67], [-1.259, 7.553, 2.67], [3.777, 5.036, 2.67], [0.0, 0.0, 3.561], [0.0, 2.518, 3.561], [-2.518, 2.518, 3.561], [-2.518, 5.036, 3.561], [2.518, 2.518, 3.561], [2.518, 5.036, 3.561], [0.0, 5.036, 3.561], [0.0, 7.553, 3.561], [0.001, 3.778, 4.444], [-0.0, 1.258, 4.445], [-0.0, 6.294, 4.444], [0.0, 8.813, 4.443], [-2.518, 3.775, 4.454], [2.516, 6.294, 4.454], [-2.517, 6.296, 4.453], [2.516, 3.776, 4.455], [1.245, 1.259, 5.338], [1.244, 3.777, 5.339], [-1.243, 3.776, 5.338], [-1.247, 1.258, 5.338], [-1.244, 6.298, 5.336], [1.244, 6.296, 5.337], [1.244, 8.809, 5.335], [-1.245, 8.812, 5.336], [3.789, 5.035, 6.223], [-1.248, 2.518, 6.226], [1.242, 5.037, 6.225], [-1.249, 5.037, 6.223], [1.246, 2.517, 6.227], [1.243, 7.553, 6.227], [-3.792, 5.032, 6.223], [-1.242, 7.555, 6.225], [2.518, 5.033, 7.06], [-2.515, 7.551, 7.064], [-2.522, 5.034, 7.062], [-2.519, 2.514, 7.067], [-0.005, 5.033, 7.163], [0.0, 7.552, 7.169], [-0.002, 2.517, 7.163], [-0.001, 10.074, 7.162], [2.513, 3.776, 7.915], [-2.521, 6.289, 7.92], [2.517, 6.289, 7.92], [-2.52, 3.779, 7.92], [-0.005, 8.816, 8.091], [-0.005, 6.29, 8.09], [-0.004, 1.258, 8.094], [-0.004, 3.776, 8.091], [1.335, 6.291, 8.903], [1.334, 3.775, 8.906], [-3.702, 6.292, 8.909], [-1.34, 6.294, 8.906], [3.69, 3.776, 8.902], [-1.341, 3.779, 8.909], [3.695, 6.293, 8.911], [-3.702, 3.78, 8.907], [-1.719, 7.553, 9.691], [1.71, 2.517, 9.692], [1.711, 5.032, 9.693], [-1.718, 2.519, 9.692], [1.708, 7.553, 9.689], [-1.715, 5.038, 9.699], [3.315, 5.031, 9.693], [-3.324, 5.035, 9.702], [-1.244, 7.552, 10.975], [-1.253, 2.527, 10.982], [1.251, 2.509, 10.989], [1.249, 5.048, 10.988], [1.234, 7.553, 10.978], [-1.235, 5.039, 10.991], [3.778, 5.034, 10.989], [-3.797, 5.036, 11.002], [-3.864, 4.904, 13.515], [3.423, 4.354, 13.545], [-1.098, 5.424, 13.53], [-2.756, 7.117, 13.58], [1.694, 5.998, 13.575], [-2.192, 3.222, 13.586], [0.609, 3.781, 13.607], [0.04, 7.698, 13.62], [-0.518, 1.526, 13.613], [-1.357, 7.403, 15.493], [-2.476, 5.168, 15.509], [0.879, 1.797, 15.505], [1.438, 7.985, 15.499], [3.115, 6.285, 15.509], [1.999, 4.052, 15.513], [-0.797, 3.504, 15.511], [0.324, 5.723, 15.52], [-0.242, 9.654, 15.522], [-3.88, 4.889, 17.544], [0.037, 7.687, 17.544], [-1.082, 5.45, 17.543], [-0.524, 1.536, 17.546], [3.395, 4.328, 17.543], [-2.761, 7.127, 17.545], [-2.2, 3.211, 17.546], [1.714, 6.012, 17.543], [0.598, 3.767, 17.545], [-0.245, 9.646, 19.559], [-1.363, 7.406, 19.558], [-2.483, 5.17, 19.56], [3.113, 6.287, 19.558], [1.993, 4.05, 19.559], [0.875, 1.81, 19.558], [1.434, 7.965, 19.559], [0.315, 5.728, 19.558], [-0.804, 3.49, 19.56], [3.391, 4.326, 21.57], [-2.766, 7.128, 21.572], [-3.882, 4.885, 21.571], [1.713, 6.005, 21.572], [0.591, 3.771, 21.57], [-0.526, 1.531, 21.574], [0.031, 7.686, 21.571], [-1.084, 5.447, 21.571], [-2.207, 3.212, 21.57]]}, "structure_relaxed_in_r2scan": {"lattice_angstrom": [[5.035, 5.035, 0.0], [-5.035, 5.035, 0.0], [0.738, -2.243, 39.291]], "species": ["Cr", "Cr", "Cr", "Cr", "Cr", "Cr", "Cr", "Cr", "Cr", "Cr", "Cr", "Cr", "Cr", "Cr", "Cr", "Cr", "Cr", "Cr", "F", "F", "F", "F", "F", "F", "F", "F", "C", "C", "C", "C", "C", "C", "C", "C", "C", "C", "C", "C", "C", "C", "C", "C", "C", "C", "C", "C", "C", "C", "C", "C", "C", "C", "C", "C", "C", "C", "C", "C", "C", "C", "C", "C", "C", "C", "C", "C", "C", "C", "C", "C", "C", "C", "C", "C", "C", "C", "C", "C", "C", "C", "C", "C", "C", "C", "C", "C", "C", "C", "C", "C", "C", "C", "C", "C", "C", "C", "C", "C", "C", "C", "C", "C", "C", "C", "C", "C", "C", "C", "C", "C", "C", "C", "C", "C", "C", "C", "C", "C", "C", "C", "C", "C", "C", "C", "C", "C", "C", "C", "C", "C", "C", "C", "C", "C", "C", "C", "C", "C", "C", "C", "C", "C", "C", "C", "C", "C", "C", "C", "C", "C", "C", "C", "C", "C", "C", "C", "C", "C", "C", "C", "C", "C", "C", "C", "C", "C", "C", "C", "C", "C", "C", "C", "C", "C", "C", "C", "C", "C", "C", "C", "C", "C", "C", "C", "C", "C", "C", "C", "C", "C", "C", "C", "C", "C", "F", "F", "F", "F", "F", "F", "F", "F", "Cr", "Cr", "Cr", "Cr", "Cr", "Cr", "Cr", "Cr", "Cr", "Cr", "Cr", "Cr", "Cr", "Cr", "Cr", "Cr", "Cr", "Cr", "Cr", "Cr", "Cr", "Cr", "Cr", "Cr", "Cr", "Cr", "Cr", "Cr", "Cr", "Cr", "Cr", "Cr", "Cr", "Cr", "Cr", "Cr", "Cr", "Cr", "Cr", "Cr", "Cr", "Cr", "Cr", "Cr", "Cr"], "cartesian_positions_angstrom": [[1.258, 6.292, -14.781], [-2.66, 3.492, -14.78], [0.139, 4.057, -14.782], [-0.422, 7.968, -14.776], [-0.979, 1.821, -14.779], [-1.541, 5.727, -14.779], [2.937, 4.618, -14.778], [1.817, 2.378, -14.772], [-4.338, 5.172, -14.774], [2.653, 6.574, -12.849], [-0.136, 6.008, -12.849], [0.413, 2.101, -12.856], [-2.931, 5.447, -12.854], [-1.258, 3.776, -12.846], [1.537, 4.342, -12.849], [4.339, 4.9, -12.856], [-1.821, 7.687, -12.858], [0.983, 8.246, -12.851], [1.253, 7.544, -9.215], [-1.257, 7.543, -9.214], [3.779, 5.039, -9.209], [1.259, 5.035, -9.208], [-1.259, 2.509, -9.214], [-1.257, 5.04, -9.211], [-3.776, 5.043, -9.208], [1.26, 2.502, -9.214], [1.26, 7.999, -7.945], [-1.259, 7.999, -7.945], [3.777, 4.587, -7.939], [1.257, 4.583, -7.938], [-1.259, 2.963, -7.945], [1.259, 2.96, -7.946], [-1.26, 4.585, -7.942], [-3.775, 4.587, -7.939], [0.001, 7.63, -7.138], [2.517, 4.957, -7.135], [-2.518, 2.596, -7.135], [2.518, 2.596, -7.138], [0.002, 9.994, -7.134], [-0.002, 4.958, -7.135], [-2.516, 4.958, -7.132], [-0.0, 2.597, -7.136], [0.001, 6.295, -6.319], [2.52, 6.295, -6.319], [0.001, 1.261, -6.32], [-2.52, 6.296, -6.319], [0.002, 8.811, -6.152], [2.515, 3.775, -6.151], [-2.515, 3.776, -6.149], [-0.001, 3.778, -6.15], [-1.257, 1.258, -5.391], [1.26, 6.296, -5.392], [-1.26, 6.297, -5.393], [1.258, 1.259, -5.391], [3.776, 3.776, -5.3], [1.257, 3.778, -5.296], [-1.258, 3.779, -5.293], [1.26, 8.812, -5.298], [1.259, 5.046, -4.451], [1.259, 7.545, -4.451], [-1.259, 7.547, -4.452], [-1.259, 5.048, -4.451], [1.259, 2.51, -4.452], [3.777, 5.042, -4.452], [-3.777, 5.043, -4.452], [-1.259, 2.509, -4.451], [0.0, 0.0, -3.561], [0.0, 2.518, -3.561], [-2.518, 2.518, -3.561], [-2.518, 5.036, -3.561], [2.518, 2.518, -3.561], [2.518, 5.036, -3.561], [0.0, 5.036, -3.561], [0.0, 7.553, -3.561], [0.0, 1.259, -2.67], [0.0, 3.777, -2.67], [-2.518, 3.777, -2.67], [-2.518, 6.294, -2.67], [2.518, 3.777, -2.67], [2.518, 6.294, -2.67], [0.0, 6.294, -2.67], [0.0, 8.812, -2.67], [-3.777, 3.777, -1.78], [1.259, 1.259, -1.78], [-1.259, 1.259, -1.78], [-1.259, 3.777, -1.78], [-1.259, 6.294, -1.78], [3.777, 3.777, -1.78], [1.259, 3.777, -1.78], [1.259, 6.294, -1.78], [-3.777, 5.036, -0.89], [1.259, 2.518, -0.89], [-1.259, 2.518, -0.89], [-1.259, 5.036, -0.89], [-1.259, 7.553, -0.89], [3.777, 5.036, -0.89], [1.259, 5.036, -0.89], [1.259, 7.553, -0.89], [-2.518, 2.518, 0.0], [-2.518, 5.036, 0.0], [0.0, 0.0, 0.0], [0.0, 2.518, 0.0], [0.0, 5.036, 0.0], [0.0, 7.553, 0.0], [2.518, 2.518, 0.0], [2.518, 5.036, 0.0], [-2.518, 3.777, 0.89], [-2.518, 6.294, 0.89], [0.0, 1.259, 0.89], [0.0, 3.777, 0.89], [0.0, 6.294, 0.89], [0.0, 8.812, 0.89], [2.518, 3.777, 0.89], [2.518, 6.294, 0.89], [-1.259, 1.259, 1.78], [-1.259, 3.777, 1.78], [-3.777, 3.777, 1.78], [1.259, 1.259, 1.78], [1.259, 3.777, 1.78], [1.259, 6.294, 1.78], [-1.259, 6.294, 1.78], [3.777, 3.777, 1.78], [-1.259, 2.518, 2.67], [-1.259, 5.036, 2.67], [-3.777, 5.036, 2.67], [1.259, 2.518, 2.67], [1.259, 5.036, 2.67], [1.259, 7.553, 2.67], [-1.259, 7.553, 2.67], [3.777, 5.036, 2.67], [0.0, 0.0, 3.561], [0.0, 2.518, 3.561], [-2.518, 2.518, 3.561], [-2.518, 5.036, 3.561], [2.518, 2.518, 3.561], [2.518, 5.036, 3.561], [0.0, 5.036, 3.561], [0.0, 7.553, 3.561], [-0.001, 3.777, 4.447], [-0.002, 1.259, 4.447], [-0.001, 6.294, 4.447], [-0.002, 8.812, 4.447], [-2.518, 3.776, 4.457], [2.517, 6.295, 4.457], [-2.518, 6.294, 4.457], [2.518, 3.776, 4.457], [1.244, 1.258, 5.341], [1.245, 3.777, 5.342], [-1.246, 3.776, 5.343], [-1.246, 1.258, 5.343], [-1.245, 6.295, 5.344], [1.244, 6.294, 5.342], [1.244, 8.812, 5.342], [-1.246, 8.811, 5.344], [3.792, 5.035, 6.234], [-1.246, 2.517, 6.233], [1.242, 5.036, 6.234], [-1.246, 5.035, 6.233], [1.244, 2.518, 6.231], [1.246, 7.553, 6.232], [-3.792, 5.035, 6.232], [-1.247, 7.553, 6.235], [2.517, 5.036, 7.072], [-2.521, 7.554, 7.075], [-2.52, 5.035, 7.072], [-2.518, 2.518, 7.075], [-0.002, 5.038, 7.179], [0.0, 7.553, 7.176], [-0.001, 2.518, 7.177], [0.0, 10.068, 7.178], [2.521, 3.778, 7.93], [-2.518, 6.293, 7.929], [2.519, 6.293, 7.929], [-2.521, 3.778, 7.93], [-0.002, 8.809, 8.105], [-0.001, 6.297, 8.104], [-0.002, 1.258, 8.101], [-0.001, 3.777, 8.103], [1.337, 6.299, 8.914], [1.338, 3.776, 8.913], [-3.7, 6.291, 8.914], [-1.338, 6.294, 8.917], [3.698, 3.776, 8.92], [-1.339, 3.778, 8.915], [3.698, 6.294, 8.917], [-3.701, 3.776, 8.918], [-1.701, 7.552, 9.728], [1.713, 2.516, 9.715], [1.711, 5.037, 9.713], [-1.712, 2.518, 9.72], [1.702, 7.555, 9.728], [-1.708, 5.036, 9.723], [3.332, 5.035, 9.726], [-3.33, 5.034, 9.724], [-1.245, 7.554, 10.997], [-1.265, 2.518, 10.992], [1.267, 2.515, 10.988], [1.261, 5.038, 10.984], [1.246, 7.557, 10.998], [-1.256, 5.036, 10.994], [3.789, 5.033, 10.996], [-3.784, 5.033, 10.995], [-3.881, 4.885, 14.56], [3.388, 4.332, 14.558], [-1.081, 5.449, 14.56], [-2.763, 7.131, 14.56], [1.717, 6.004, 14.558], [-2.201, 3.207, 14.559], [0.595, 3.768, 14.559], [0.037, 7.684, 14.56], [-0.525, 1.532, 14.561], [-1.363, 7.407, 16.48], [-2.482, 5.168, 16.48], [0.876, 1.812, 16.482], [1.434, 7.963, 16.482], [3.114, 6.287, 16.482], [1.994, 4.049, 16.483], [-0.804, 3.489, 16.482], [0.315, 5.726, 16.481], [-0.242, 9.644, 16.481], [-3.88, 4.888, 18.498], [0.037, 7.685, 18.5], [-1.083, 5.448, 18.5], [-0.523, 1.531, 18.5], [3.393, 4.329, 18.5], [-2.761, 7.126, 18.499], [-2.202, 3.21, 18.499], [1.715, 6.006, 18.501], [0.596, 3.77, 18.5], [-0.243, 9.643, 20.498], [-1.362, 7.405, 20.498], [-2.481, 5.168, 20.498], [3.114, 6.288, 20.498], [1.995, 4.048, 20.499], [0.876, 1.81, 20.498], [1.435, 7.966, 20.498], [0.316, 5.728, 20.498], [-0.803, 3.49, 20.498], [3.394, 4.329, 22.494], [-2.76, 7.125, 22.496], [-3.88, 4.888, 22.496], [1.716, 6.008, 22.496], [0.596, 3.769, 22.494], [-0.522, 1.531, 22.493], [0.037, 7.685, 22.498], [-1.082, 5.448, 22.498], [-2.201, 3.211, 22.497]]}}, {"contact_face": "(211)", "contact_strains_percent": [2.8, -5.6], "area_angstrom2": 38.0, "formula": "C120Cr44F12", "electron_barrier_eV": 1.03, "hole_barrier_eV": 4.26, "interface_energy_J_per_m2": -0.48, "k_mesh": [6, 4, 1], "largest_force_eV_per_angstrom": 0.165, "relaxation_settled": false, "thickest_mixed_layer_angstrom": 0.0, "contact_atoms": 44, "contact_atoms_over_3.6_angstrom_from_the_semiconductors": 44, "structure_from_the_learned_potential": {"lattice_angstrom": [[5.035, 0.0, 0.0], [0.0, 7.553, 0.0], [0.177, -0.042, 35.268]], "species": ["Cr", "Cr", "Cr", "Cr", "Cr", "Cr", "Cr", "Cr", "Cr", "Cr", "Cr", "Cr", "F", "F", "F", "F", "F", "F", "C", "C", "C", "C", "C", "C", "C", "C", "C", "C", "C", "C", "C", "C", "C", "C", "C", "C", "C", "C", "C", "C", "C", "C", "C", "C", "C", "C", "C", "C", "C", "C", "C", "C", "C", "C", "C", "C", "C", "C", "C", "C", "C", "C", "C", "C", "C", "C", "C", "C", "C", "C", "C", "C", "C", "C", "C", "C", "C", "C", "C", "C", "C", "C", "C", "C", "C", "C", "C", "C", "C", "C", "C", "C", "C", "C", "C", "C", "C", "C", "C", "C", "C", "C", "C", "C", "C", "C", "C", "C", "C", "C", "C", "C", "C", "C", "C", "C", "C", "C", "C", "C", "C", "C", "C", "C", "C", "C", "C", "C", "C", "C", "C", "C", "C", "C", "C", "C", "C", "C", "F", "F", "F", "F", "F", "F", "Cr", "Cr", "Cr", "Cr", "Cr", "Cr", "Cr", "Cr", "Cr", "Cr", "Cr", "Cr", "Cr", "Cr", "Cr", "Cr", "Cr", "Cr", "Cr", "Cr", "Cr", "Cr", "Cr", "Cr", "Cr", "Cr", "Cr", "Cr", "Cr", "Cr", "Cr", "Cr"], "cartesian_positions_angstrom": [[0.605, 3.146, -14.541], [0.604, 6.924, -14.541], [3.122, 6.924, -14.538], [3.123, 3.146, -14.538], [4.783, 1.257, -13.412], [2.261, 1.257, -13.41], [2.251, 5.035, -13.403], [4.771, 5.035, -13.401], [3.942, 6.928, -12.336], [3.941, 3.149, -12.338], [1.431, 6.924, -12.33], [1.428, 3.152, -12.332], [1.231, 3.782, -10.105], [3.796, 3.777, -10.111], [3.797, 6.29, -10.113], [1.235, 6.293, -10.105], [1.25, 1.258, -10.094], [3.806, 1.264, -10.086], [1.714, 3.772, -8.8], [1.714, 6.298, -8.8], [3.321, 3.771, -8.804], [1.715, 1.258, -8.8], [3.329, 1.258, -8.801], [3.326, 6.296, -8.807], [1.335, 5.038, -8.027], [3.707, 5.037, -8.031], [1.339, 0.0, -8.015], [3.705, -0.002, -8.021], [3.701, 2.514, -8.02], [1.334, 2.516, -8.022], [0.002, 5.034, -7.202], [0.004, 7.548, -7.202], [5.037, 2.52, -7.198], [2.522, 5.04, -7.036], [2.524, 7.552, -7.026], [2.515, 2.515, -7.029], [0.001, 1.259, -6.276], [5.039, 3.775, -6.273], [0.002, 6.292, -6.274], [2.518, 3.777, -6.175], [2.521, 6.295, -6.176], [2.52, 1.258, -6.173], [3.792, 1.255, -5.332], [1.243, 3.775, -5.333], [3.796, 3.778, -5.337], [1.248, 1.259, -5.332], [1.25, 6.292, -5.335], [3.791, 6.294, -5.332], [3.788, 2.517, -4.446], [3.79, 0.0, -4.441], [3.787, 5.034, -4.447], [1.245, -0.003, -4.449], [1.246, 2.517, -4.443], [1.25, 5.035, -4.448], [2.518, 0.0, -3.561], [2.518, 2.518, -3.561], [2.518, 5.036, -3.561], [0.0, 0.0, -3.561], [0.0, 2.518, -3.561], [0.0, 5.036, -3.561], [2.518, 1.259, -2.67], [2.518, 3.777, -2.67], [2.518, 6.294, -2.67], [0.0, 1.259, -2.67], [0.0, 3.777, -2.67], [5.036, 6.294, -2.67], [3.777, 6.294, -1.78], [3.777, 1.259, -1.78], [3.777, 3.777, -1.78], [1.259, 6.294, -1.78], [1.259, 1.259, -1.78], [1.259, 3.777, -1.78], [3.777, 7.553, -0.89], [3.777, 2.518, -0.89], [3.777, 5.036, -0.89], [1.259, 7.553, -0.89], [1.259, 2.518, -0.89], [1.259, 5.036, -0.89], [0.0, 5.036, 0.0], [0.0, 0.0, 0.0], [0.0, 2.518, 0.0], [2.518, 5.036, 0.0], [2.518, 0.0, 0.0], [2.518, 2.518, 0.0], [0.0, 6.294, 0.89], [0.0, 1.259, 0.89], [0.0, 3.777, 0.89], [2.518, 6.294, 0.89], [2.518, 1.259, 0.89], [2.518, 3.777, 0.89], [1.259, 3.777, 1.78], [1.259, 6.294, 1.78], [1.259, 1.259, 1.78], [3.777, 3.777, 1.78], [3.777, 6.294, 1.78], [3.777, 1.259, 1.78], [1.259, 5.036, 2.67], [1.259, 7.553, 2.67], [1.259, 2.518, 2.67], [3.777, 5.036, 2.67], [3.777, 7.553, 2.67], [3.777, 2.518, 2.67], [2.518, 2.518, 3.561], [2.518, 5.036, 3.561], [2.518, 0.0, 3.561], [5.036, 2.518, 3.561], [5.036, 5.036, 3.561], [5.036, 0.0, 3.561], [0.007, 6.293, 4.448], [2.51, 1.261, 4.448], [2.51, 3.776, 4.448], [0.01, 1.258, 4.449], [2.511, 6.292, 4.449], [0.013, 3.778, 4.447], [3.78, 6.292, 5.294], [3.781, 3.775, 5.29], [3.777, 1.258, 5.291], [1.255, 6.296, 5.388], [1.26, 1.261, 5.385], [1.261, 3.784, 5.386], [3.779, -0.004, 6.146], [3.773, 2.52, 6.142], [3.776, 5.034, 6.151], [1.264, 0.001, 6.314], [1.258, 2.524, 6.31], [1.259, 5.037, 6.322], [2.592, 2.518, 7.129], [4.962, -0.001, 7.132], [2.599, 0.002, 7.134], [4.955, 2.519, 7.125], [4.96, 5.035, 7.14], [2.594, 5.038, 7.143], [4.582, 3.77, 7.915], [2.983, 6.299, 7.914], [2.975, 3.772, 7.914], [4.584, 6.299, 7.914], [4.581, 1.26, 7.911], [2.973, 1.263, 7.911], [0.014, 1.269, 9.202], [2.506, 1.264, 9.205], [0.033, 3.77, 9.221], [0.026, 6.287, 9.22], [2.519, 6.295, 9.228], [2.51, 3.79, 9.227], [4.857, 6.885, 11.451], [4.862, 3.107, 11.446], [2.34, 6.889, 11.458], [2.34, 3.104, 11.453], [1.502, 4.996, 12.522], [4.023, 4.997, 12.524], [4.014, 1.218, 12.533], [1.492, 1.218, 12.534], [0.635, 6.883, 13.663], [3.152, 6.883, 13.66], [3.152, 3.106, 13.656], [0.634, 3.107, 13.66], [2.35, 4.994, 14.84], [2.348, 1.218, 14.844], [4.869, 4.994, 14.838], [4.866, 1.218, 14.843], [1.525, 3.106, 16.028], [1.525, 6.882, 16.029], [4.043, 3.107, 16.029], [4.043, 6.882, 16.029], [0.707, 1.217, 17.194], [0.707, 4.994, 17.194], [3.225, 1.217, 17.194], [3.225, 4.994, 17.194], [4.926, 6.882, 18.358], [4.926, 3.106, 18.358], [2.408, 6.882, 18.358], [2.408, 3.106, 18.358], [4.099, 4.994, 19.549], [4.101, 1.218, 19.545], [1.581, 4.994, 19.55], [1.584, 1.218, 19.546]]}, "structure_relaxed_in_r2scan": {"lattice_angstrom": [[5.035, 0.0, 0.0], [0.0, 7.553, 0.0], [0.201, -0.044, 37.266]], "species": ["Cr", "Cr", "Cr", "Cr", "Cr", "Cr", "Cr", "Cr", "Cr", "Cr", "Cr", "Cr", "F", "F", "F", "F", "F", "F", "C", "C", "C", "C", "C", "C", "C", "C", "C", "C", "C", "C", "C", "C", "C", "C", "C", "C", "C", "C", "C", "C", "C", "C", "C", "C", "C", "C", "C", "C", "C", "C", "C", "C", "C", "C", "C", "C", "C", "C", "C", "C", "C", "C", "C", "C", "C", "C", "C", "C", "C", "C", "C", "C", "C", "C", "C", "C", "C", "C", "C", "C", "C", "C", "C", "C", "C", "C", "C", "C", "C", "C", "C", "C", "C", "C", "C", "C", "C", "C", "C", "C", "C", "C", "C", "C", "C", "C", "C", "C", "C", "C", "C", "C", "C", "C", "C", "C", "C", "C", "C", "C", "C", "C", "C", "C", "C", "C", "C", "C", "C", "C", "C", "C", "C", "C", "C", "C", "C", "C", "F", "F", "F", "F", "F", "F", "Cr", "Cr", "Cr", "Cr", "Cr", "Cr", "Cr", "Cr", "Cr", "Cr", "Cr", "Cr", "Cr", "Cr", "Cr", "Cr", "Cr", "Cr", "Cr", "Cr", "Cr", "Cr", "Cr", "Cr", "Cr", "Cr", "Cr", "Cr", "Cr", "Cr", "Cr", "Cr"], "cartesian_positions_angstrom": [[0.63, 3.152, -15.673], [0.631, 6.925, -15.673], [3.15, 6.924, -15.677], [3.149, 3.152, -15.677], [4.732, 1.262, -14.511], [2.223, 1.262, -14.519], [2.225, 5.038, -14.497], [4.738, 5.038, -14.492], [3.883, 6.939, -13.531], [3.884, 3.138, -13.53], [1.373, 6.941, -13.541], [1.374, 3.136, -13.54], [1.254, 3.78, -10.1], [3.781, 3.777, -10.102], [3.78, 6.294, -10.101], [1.25, 6.293, -10.1], [1.256, 1.256, -10.096], [3.78, 1.261, -10.095], [1.706, 3.776, -8.828], [1.707, 6.295, -8.83], [3.328, 3.774, -8.83], [1.707, 1.259, -8.827], [3.328, 1.26, -8.826], [3.33, 6.295, -8.828], [1.337, 5.036, -8.025], [3.699, 5.034, -8.026], [1.337, -0.001, -8.023], [3.7, 0.001, -8.023], [3.699, 2.518, -8.021], [1.336, 2.517, -8.023], [-0.0, 5.036, -7.214], [0.001, 7.556, -7.21], [5.036, 2.517, -7.21], [2.519, 5.036, -7.039], [2.519, 7.553, -7.038], [2.517, 2.518, -7.038], [-0.0, 1.26, -6.282], [5.035, 3.778, -6.286], [0.001, 6.294, -6.287], [2.518, 3.777, -6.182], [2.518, 6.295, -6.182], [2.518, 1.259, -6.183], [3.789, 1.259, -5.341], [1.245, 3.777, -5.342], [3.791, 3.778, -5.342], [1.247, 1.258, -5.342], [1.246, 6.295, -5.343], [3.792, 6.295, -5.343], [3.789, 2.519, -4.452], [3.789, -0.0, -4.451], [3.79, 5.037, -4.452], [1.247, -0.0, -4.452], [1.246, 2.518, -4.452], [1.246, 5.037, -4.452], [2.518, 0.0, -3.561], [2.518, 2.518, -3.561], [2.518, 5.036, -3.561], [0.0, 0.0, -3.561], [0.0, 2.518, -3.561], [0.0, 5.036, -3.561], [2.518, 1.259, -2.67], [2.518, 3.777, -2.67], [2.518, 6.294, -2.67], [0.0, 1.259, -2.67], [0.0, 3.777, -2.67], [5.036, 6.294, -2.67], [3.777, 6.294, -1.78], [3.777, 1.259, -1.78], [3.777, 3.777, -1.78], [1.259, 6.294, -1.78], [1.259, 1.259, -1.78], [1.259, 3.777, -1.78], [3.777, 7.553, -0.89], [3.777, 2.518, -0.89], [3.777, 5.036, -0.89], [1.259, 7.553, -0.89], [1.259, 2.518, -0.89], [1.259, 5.036, -0.89], [0.0, 5.036, 0.0], [0.0, 0.0, 0.0], [0.0, 2.518, 0.0], [2.518, 5.036, 0.0], [2.518, 0.0, 0.0], [2.518, 2.518, 0.0], [0.0, 6.294, 0.89], [0.0, 1.259, 0.89], [0.0, 3.777, 0.89], [2.518, 6.294, 0.89], [2.518, 1.259, 0.89], [2.518, 3.777, 0.89], [1.259, 3.777, 1.78], [1.259, 6.294, 1.78], [1.259, 1.259, 1.78], [3.777, 3.777, 1.78], [3.777, 6.294, 1.78], [3.777, 1.259, 1.78], [1.259, 5.036, 2.67], [1.259, 7.553, 2.67], [1.259, 2.518, 2.67], [3.777, 5.036, 2.67], [3.777, 7.553, 2.67], [3.777, 2.518, 2.67], [2.518, 2.518, 3.561], [2.518, 5.036, 3.561], [2.518, 0.0, 3.561], [5.036, 2.518, 3.561], [5.036, 5.036, 3.561], [5.036, 0.0, 3.561], [0.009, 6.294, 4.453], [2.508, 1.259, 4.453], [2.508, 3.777, 4.453], [0.009, 1.259, 4.452], [2.508, 6.294, 4.451], [0.01, 3.777, 4.452], [3.776, 6.294, 5.296], [3.777, 3.778, 5.296], [3.776, 1.258, 5.297], [1.26, 6.294, 5.392], [1.258, 1.256, 5.393], [1.258, 3.775, 5.393], [3.778, -0.0, 6.152], [3.774, 2.518, 6.15], [3.777, 5.036, 6.153], [1.259, -0.003, 6.321], [1.258, 2.516, 6.319], [1.259, 5.035, 6.32], [2.593, 2.519, 7.134], [4.959, 0.001, 7.135], [2.596, 0.002, 7.134], [4.957, 2.518, 7.132], [4.959, 5.036, 7.138], [2.596, 5.036, 7.138], [4.588, 3.775, 7.942], [2.965, 6.297, 7.941], [2.965, 3.775, 7.942], [4.588, 6.296, 7.942], [4.586, 1.26, 7.937], [2.966, 1.261, 7.938], [0.004, 1.262, 9.206], [2.514, 1.257, 9.208], [0.008, 3.774, 9.215], [0.005, 6.296, 9.215], [2.514, 6.298, 9.216], [2.51, 3.778, 9.215], [4.96, 6.894, 12.364], [4.959, 3.094, 12.362], [2.444, 6.894, 12.361], [2.442, 3.095, 12.359], [1.59, 4.993, 13.328], [4.108, 4.994, 13.329], [4.113, 1.218, 13.343], [1.597, 1.218, 13.342], [0.668, 6.881, 14.506], [3.185, 6.88, 14.505], [3.186, 3.108, 14.505], [0.669, 3.107, 14.505], [2.394, 4.994, 15.687], [2.393, 1.217, 15.695], [4.912, 4.994, 15.685], [4.912, 1.217, 15.694], [1.576, 3.107, 16.901], [1.576, 6.881, 16.901], [4.094, 3.107, 16.902], [4.094, 6.881, 16.902], [0.75, 1.217, 18.048], [0.749, 4.994, 18.048], [3.268, 1.217, 18.046], [3.267, 4.994, 18.046], [4.956, 6.881, 19.195], [4.956, 3.107, 19.195], [2.438, 6.881, 19.196], [2.438, 3.106, 19.196], [4.141, 4.994, 20.408], [4.143, 1.217, 20.398], [1.623, 4.994, 20.407], [1.625, 1.218, 20.396]]}}], "notes_on_the_results": {"notes": ["the relaxation of cell 2 stopped before it had settled, so those values aren't a fully relaxed interface's"]}, "run_times": ["structure search with the learned potential PET-MAD, 2 runs (176 to 247 atoms): 1,446 to 2,026 s each on 16 vCPUs (AMD EPYC, Intel Xeon).", "r²SCAN relaxation in our DFT code, 2 runs (176 to 247 atoms): 707 to 1,932 s each on 16 vCPUs (AMD EPYC, Intel Xeon).", "r²SCAN single point in our DFT code, 2 runs (176 to 247 atoms): 772 to 1,248 s each on 16 vCPUs (AMD EPYC, Intel Xeon)."]}